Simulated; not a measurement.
{"formula": "BaAg2F6", "space_group": "C2/c", "property": "magnetic ordering temperature, exchange couplings and magnons", "method": {"name": "r²SCAN fit to collinear orders' energies, with a classical Monte Carlo", "program": "The DFT code and UppASD 6.0.2", "known_error": "Our tests had too few crystals with such spins to give its error."}, "notes": ["These values belong to the calculated collinear order, which may well not be the real one, and another order would have others.", "The couplings are from the energies of collinear orders, with the relaxed crystal held. 22 runs were made, in cells of up to 36 atoms. The k-meshes have 16 to 30 points.", "The model leaves out anisotropy, which can hold a collinear order against a small gain.", "The Curie–Weiss temperature is much rougher than an ordering temperature, and can have the wrong sign where couplings compete.", "A coupling's neighbours are the number of such pairs that an atom of its first site has, on average.", "With the same couplings, quantum spins S would have mean-field and Curie–Weiss temperatures (S + 1)/S times as large as these classical ones.", "The remaining notes are on the crystal's structure and ground state.", "r²SCAN can choose the wrong magnetic order, or give one to a crystal that really has none."], "caution": "Some of these results are doubtful; see the notes after them.", "values": {"neel_temperature_K": null, "mean_field_temperature_K": null, "curie_weiss_temperature_K": -129, "model_keeps_the_order": false, "magnon_bandwidth_meV": null, "mean_spins_with_what_they_induce_μB": {"Ag": 1.0}, "chief_couplings": [{"pair": "Ag–Ag", "distance_Å": 3.29, "neighbours": 1, "spins": "opposed", "J_meV": -31.2}, {"pair": "Ag–Ag", "distance_Å": 3.78, "neighbours": 1, "spins": "opposed", "J_meV": 0.39}, {"pair": "Ag–Ag", "distance_Å": 4.23, "neighbours": 2, "spins": "opposed", "J_meV": -0.16}, {"pair": "Ag–Ag", "distance_Å": 6.14, "neighbours": 2, "spins": "parallel", "J_meV": -0.09}, {"pair": "Ag–Ag", "distance_Å": 6.85, "neighbours": 1, "spins": "opposed", "J_meV": -1.9}, {"pair": "Ag–Ag", "distance_Å": 7.45, "neighbours": 1, "spins": "opposed", "J_meV": -0.13}]}, "structure": {"cell": {"a": 13.022, "b": 8.382, "c": 6.137, "beta": 98.61}, "sites": [["Ag", "8f", 0.2295, 0.1507, 0.2666], ["Ba", "4e", 0, 0.7999, 0.25], ["F", "8f", 0.0983, 0.0521, 0.0907], ["F", "8f", 0.148, 0.2557, 0.5079], ["F", "8f", 0.1689, 0.3824, 0.9582]], "relaxed_in": "r²SCAN", "starting_structure": "a calculated one from the Alexandria database"}, "ground_state": {"method": "r²SCAN", "program": "dft", "energy_above_hull_meV_per_atom": 83, "magnetic_order": "antiferromagnetic"}, "notes_on_the_results": {"notes": ["They are fitted to E = −Σ J e·e over pairs of unit vectors, so a positive J favours parallel spins. There are 13 couplings, out to 7.4 Å, which take in those of longer bonds. Of the couplings, 7 are too small to tell from none, and taken as none. The fit misses the energies by 0.06 meV per spin, where those energies span 33 meV per spin. Divalent silver is like divalent copper, for which KCuF₃ came out over four times too warm, and it has hardly been tested here.", "All of one atom's couplings add up to: Ag +33.0 meV. In such a sum each counts as positive where it favours this order. In the model, parallel spins lie 33 meV per spin above this order, with the structure held.", "Cooled in UppASD, the model ends in a spiral or canted state, 0.28 meV per spin below this order. That gain is 1.7% of the cooled state's energy. In that state the Ag–Ag pairs at 3.78 Å that are opposed in this order have a mean cosine of +0.90, and the Ag–Ag pairs at 6.14 Å that are parallel in this order have a mean cosine of −0.90.", "In a classical Monte Carlo (UppASD) the cooled state orders at 7.3 K, against 130 K in mean field. Since that state isn't the collinear order that was calculated, neither of its temperatures is given as a value. Many other orders have almost the same energy, and the order in which the simulated sample began may only be frozen in, so the Monte Carlo's figure is an upper bound.", "The remaining notes are on the crystal's structure and ground state.", "Without a U, the gap in r²SCAN of a compound with moments on an open d shell can be several times too narrow."]}, "run_times": {"this_property": ["r²SCAN single point, 3 runs (18 atoms, 30 k-points, spin-polarised): 24 to 35 s each on 4 vCPUs (Intel Xeon), summing to 94 s.", "r²SCAN single point, 19 runs (spin-polarised): from 5 s (18 atoms, 30 k-points) to 38 s (36 atoms, 18 k-points) on 16 vCPUs, summing to 5.3 min.", "UppASD, classical Heisenberg Monte Carlo temperature scan with the model's ground state (4 spins and 16 couplings per cell, supercells of some thousands of spins): 22 s on 16 vCPUs (AMD EPYC).", "Together these used 96 vCPU-minutes."]}}